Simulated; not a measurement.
{"formula": "SrCa2(TeO3)3", "space_group": "P2_1", "property": "Bader charges", "method": {"name": "r²SCAN, with Bader's analysis of the density", "program": "our DFT code", "known_error": "In our tests on over 100 crystals, our DFT code's and VASP's mean charges of an element differed by 0.01 e in the median, and by about 0.3 e at most, in perchlorates, where our DFT code's match a calculation with all the electrons."}, "notes": ["Sites are numbered by element in the order of the structure's list, and are given only where an element's atoms differ by 0.05 e or more.", "A Bader charge is not an oxidation state: in a salt it's usually smaller, and in an alloy it also counts how the atoms share the space.", "Our own script averages the atoms' charges, and gives any maximum of the density on a bond between two like atoms of a non-metal or metalloid to those atoms.", "The values leave out spin–orbit coupling.", "The remaining notes are on the crystal's structure and ground state.", "The gap in r²SCAN is typically 20 to 30% too narrow, by our tests."], "structure": {"cell": {"a": 8.726, "b": 5.718, "c": 11.349, "beta": 109.95}, "sites": [["Sr", "2a", 0.0057, 0, 0.1392], ["Ca", "2a", 0.0205, 0.9427, 0.6155], ["Ca", "2a", 0.302, 0.9937, 0.9482], ["Te", "2a", 0.2585, 0.4967, 0.1712], ["Te", "2a", 0.3072, 0.9174, 0.4798], ["Te", "2a", 0.3325, 0.4389, 0.7534], ["O", "2a", 0.0773, 0.4323, 0.2172], ["O", "2a", 0.1598, 0.1483, 0.4845], ["O", "2a", 0.1629, 0.2394, 0.7538], ["O", "2a", 0.1714, 0.7312, 0.0522], ["O", "2a", 0.1819, 0.6822, 0.5158], ["O", "2a", 0.2038, 0.2553, 0.0514], ["O", "2a", 0.2358, 0.7094, 0.7911], ["O", "2a", 0.2655, 0.8826, 0.3095], ["O", "2a", 0.4633, 0.3389, 0.9137]], "relaxed_in": "r²SCAN", "starting_structure": "a calculated one from the Materials Project"}, "values": {"mean_charges_e": {"Sr": 1.66, "Ca": 1.65, "Te": 2.26, "O": -1.3}, "charges_of_unlike_sites_e": {"Te1": 2.29, "Te2": 2.21, "Te3": 2.28, "O1": -1.3, "O2": -1.29, "O3": -1.31, "O4": -1.31, "O5": -1.29, "O6": -1.33, "O7": -1.32, "O8": -1.26, "O9": -1.31}, "mean_basin_volumes_Å3": {"Sr": 16.5, "Ca": 12.2, "Te": 24.5, "O": 16.8}}, "ground_state": {"method": "r²SCAN", "program": "our DFT code", "energy_above_hull_meV_per_atom": 6, "magnetic_order": "none"}, "run_times": {"this_property": ["Our DFT code, r²SCAN single point with Bader charges (30 atoms, 80 k-points): 33 s on 16 vCPUs (AMD EPYC)."]}}